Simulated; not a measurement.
{"formula": "RbAu(IO3)4", "space_group": "C2", "property": "spontaneous polarisation and its reversal", "method": {"name": "r²SCAN, by the Berry phase along a path from a relaxed non-polar structure, at 0 K", "program": "The DFT code, with our own scripts for that structure, the path, the branch and the barrier", "known_error": "No measurement tests this route's polarisation, but those of 22 ferroelectric phases were typically 28% from the measured ones in our tests."}, "notes": ["The polarisation by this route is the change from the reference, a non-polar structure halfway to the reversed crystal, on the one branch that the Berry phase follows over 11 points of a path from there to the crystal, which are interpolated and not relaxed. It is the charge that this route carries, and one that moves other atoms, or turns whole molecules, can give another size or the opposite sign.", "The reference was relaxed with its symmetry held, and is given with its own axes, origin and order of sites.", "The reference is the top of the path. Another route could be easier.", "Of six far references that were found, DFT was given only the two that a learned potential, PET-OMat, chose after relaxing each itself. No value here is the potential's.", "References were sought only in the crystal's primitive cell. An antipolar order that needs a larger cell wasn't tried, and could lie far lower, even below the crystal.", "The values leave out spin–orbit coupling.", "The remaining notes are on the crystal's structure and ground state.", "In our tests on compounds of Rh, Ir, Pd, Pt or Au with oxygen or a halogen, the gap in r²SCAN was typically 30 to 50% narrower than HSE06's, which may itself be too wide."], "caution": "Some of these results are doubtful; see the notes after them.", "values": {"spontaneous_polarisation_μC_per_cm2": null, "switching_barrier_upper_bound_meV_per_atom": 302, "polar_well_depth_upper_bound_meV_per_atom": null, "ideal_switching_field_upper_bound_MV_per_cm": 127, "polarisation_by_this_route_μC_per_cm2": 114, "its_components_along_the_axes_μC_per_cm2": {"b": -114}, "quanta_between_branches_μC_per_cm2": {"b": 29.6}, "shifts_along_the_polarisation_Å": {"Rb": 0.59, "Au": -0.35, "I1": 0.73, "I2": 1.0, "O1": 0.32, "O2": -0.25, "O3": -0.33, "O4": -0.17, "O5": 0.29, "O6": 0.13}, "reference_band_gap_eV": 0.73, "reference_energy_above_the_crystal_meV_per_atom": 302, "reference_structure": {"space_group": "C2/m", "cell": {"a": 12.664, "b": 4.686, "c": 8.585, "beta": 104.43}, "sites": [["Rb", "2a", 0, 0, 0], ["Au", "2c", 0, 0, 0.5], ["I", "4i", 0.3227, 0, 0.6844], ["I", "4i", 0.3383, 0, 0.2061], ["O", "4i", 0.1038, 0, 0.7217], ["O", "4i", 0.1325, 0, 0.4026], ["O", "4i", 0.3639, 0, 0.4174], ["O", "4i", 0.4634, 0, 0.7937], ["O", "8j", 0.2097, 0.2473, 0.1499]]}}, "structure": {"cell": {"a": 13.637, "b": 5.549, "c": 8.395, "beta": 108.8}, "sites": [["Rb", "2a", 0, 0.0008, 0], ["Au", "2b", 0, 0.1697, 0.5], ["I", "4c", 0.1544, 0.4753, 0.3453], ["I", "4c", 0.1782, 0.4261, 0.833], ["O", "4c", 0.0297, 0.5481, 0.1996], ["O", "4c", 0.1007, 0.1513, 0.7307], ["O", "4c", 0.1185, 0.1665, 0.409], ["O", "4c", 0.15, 0.6371, 0.5292], ["O", "4c", 0.199, 0.3009, 0.04], ["O", "4c", 0.2025, 0.8355, 0.1973]], "relaxed_in": "r²SCAN", "starting_structure": "a measured one from the Crystallography Open Database"}, "ground_state": {"method": "r²SCAN", "program": "dft", "energy_above_hull_meV_per_atom": 0, "magnetic_order": "none"}, "notes_on_the_results": {"notes": ["Those differ slightly, which adds to the error of any difference between the runs, and can by itself fail a check.", "The polarisation is given as this route's and not as the crystal's, since the route breaks covalent bonds of O, and so doesn't show that a field could reverse the crystal.", "The shifts of the crystal's sites run from the reference to the crystal, and are measured from the mean of the O atoms. The largest shift in any direction is 1.06 Å, of I.", "The ideal field comes from the path's steepest slope of the energy against the polarisation, with the whole crystal turning over at once. That is 5.0 times the path's mean slope, against 1.5 in a simple double well. Much of it may therefore arise because the points between the ends aren't relaxed. Real crystals switch at far lower fields, by moving the walls between domains, if they don't break down first.", "The path has a gap at every point that was calculated.", "The reference lies so high that it says little of how firmly the crystal is polar, and no depth is given for the polar well.", "The search went on to far references, which take a large shear, or a shift of over 1.2 Å for some atom or 0.56 Å as a root mean square. Their paths' values are printed only for comparison, since a real crystal may well not switch by so long a route.", "A far one, in space group C222, lies 430 meV per atom above the crystal. It gives no firm polarisation, since on the way to it the gap closes, or falls under 0.15 eV, in r²SCAN (whose gaps are usually too narrow). Followed across the little gap that is left, its path gives a polarisation of 114 μC/cm² along −b and a barrier of at most 870 meV per atom, which are too unsure to be given as values."]}, "run_times": {"this_property": ["r²SCAN relaxation, 6 runs (18 atoms): from 8 s (72 k-points, 2 steps) to 43 s (36 k-points, 26 steps) on 16 vCPUs (AMD EPYC), summing to 2.2 min.", "r²SCAN single point, 2 runs (18 atoms): 11 s (192 k-points) and 16 s (160 k-points) on 16 vCPUs (AMD EPYC).", "r²SCAN single point (18 atoms, 144 k-points): 27 s on 4 vCPUs (AMD EPYC).", "r²SCAN single point with band energies, 6 runs (18 atoms): from 11 s (108 k-points, bands at 15 k-points) to 24 s (96 k-points, bands at 96 k-points) on 16 vCPUs (AMD EPYC), summing to 1.7 min.", "r²SCAN single point with Berry-phase polarisation, 28 runs (18 atoms, 144 k-points): 11 to 20 s each on 16 vCPUs (AMD EPYC), summing to 7.2 min.", "r²SCAN single point with Berry-phase polarisation (18 atoms, 144 k-points): 29 s on 4 vCPUs (AMD EPYC).", "The learned potential PET-OMat, screening of polarisation-switching paths (18 atoms, 6 paths): 48 s on 4 vCPUs (AMD EPYC).", "r²SCAN single point with Berry-phase polarisation, 3 runs (18 atoms, 144 k-points): 65 to 84 s each on 16 vCPUs (AMD EPYC), summing to 3.9 min.", "Together these used 4.2 vCPU-hours."]}}